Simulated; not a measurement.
{"formula": "PtTi3S8", "space_group": "R-3m", "property": "effective masses", "method": {"name": "r²SCAN+rVV10 without spin–orbit coupling or phonons, as the bare bands' conductivity masses, averaged over each edge's carriers at 300 K", "program": "The DFT code and BoltzTraP2 26.3.1"}, "notes": ["A carrier's mass is the harmonic mean over directions.", "The distance to the next band is the least at one k-point, among the states within 0.1 eV of the edge.", "Spin–orbit coupling on its heavy atoms can change the masses markedly."], "caution": "Some of these results are doubtful; see the notes after them.", "structure": {"cell": {"a": 6.796, "c": 17.798}, "sites": [["Pt", "3a", 0, 0, 0], ["Ti", "9e", 0.5, 0, 0], ["S", "6c", 0, 0, 0.2546], ["S", "18h", 0.1652, 0.8348, 0.0799]], "relaxed_in": "r²SCAN+rVV10", "starting_structure": "a calculated one from the Alexandria database"}, "values": {"electron_mass_mₑ": 0.52, "electron_masses_by_direction_mₑ": {"in the ab plane": 0.37, "along c": 2.3}, "electron_density_of_states_mass_mₑ": 0.96, "effective_density_of_conduction_states_at_300_K_per_cm3": 2.4e+19, "conduction_bottom_at": "Γ", "distance_to_the_next_conduction_band_eV": 0.0, "hole_mass_mₑ": 0.34, "hole_masses_by_direction_mₑ": {"in the ab plane": 0.23, "along c": 5.6}, "hole_density_of_states_mass_mₑ": 0.9, "effective_density_of_valence_states_at_300_K_per_cm3": 2.2e+19, "valence_top_at": "Γ", "distance_to_the_next_valence_band_eV": 0.0}, "ground_state": {"method": "r²SCAN+rVV10", "program": "dft", "energy_above_hull_meV_per_atom": 63, "magnetic_order": "none"}, "notes_on_the_results": {"notes": ["Two bands meet at the conduction bottom, to within 5 meV.", "Two bands meet at the valence top, to within 5 meV.", "The gap of these bands, 0.31 eV, is well under HSE06's with spin–orbit coupling, 0.73, so a light band's mass is probably too light.", "The remaining notes are on the crystal's structure and ground state.", "The crystal's relaxation began in space group C2/m with 12 atoms in the primitive cell, and ended within 0.03 Å of the higher symmetry of space group R-3m.", "In r²SCAN+rVV10, a gap as narrow as this crystal's is often half the real one, or less."], "on_the_method": {"known_error": "These bands' gap is far from HSE06's, which our tests don't cover, and a light band's mass can then be off by a factor of two or more."}}, "run_times": {"this_property": ["r²SCAN+rVV10 single point with band energies, 6 runs (12 atoms, 105 k-points): from 7 s (bands at 23 k-points) to 19 s (bands at 320 k-points) on 16 vCPUs (AMD EPYC), summing to 88 s.", "BoltzTraP2, band interpolation and Boltzmann transport (12 atoms, 7 bands, 611 irreducible k-points): 28 s on 4 vCPUs (Intel Xeon).", "Together these used 25 vCPU-minutes."]}}